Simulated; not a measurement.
{"formula": "BaZn2P2", "space_group": "I4/mmm", "property": "refractive index and optical absorption", "method": {"name": "r²SCAN by independent particles, moved to HSE06's gap, without excitons, local fields, phonons or spin–orbit coupling", "program": "dft", "known_error": "In our tests on 54 crystals with direct gaps over 1.2 eV, it missed the refractive index measured below the gap by 3% on average, while Abbe numbers were about a quarter too high, and absorption near the edge was often only half the measured."}, "notes": ["The remaining notes are on the crystal's structure and ground state.", "A real form can lie above another if it is made at high pressure or temperature. DFT can also misrank two forms, as r²SCAN puts rutile above anatase, and hcp Co above bcc."], "caution": "Some of these results are doubtful; see the notes after them.", "values": {"refractive_index_at_long_wavelengths": 3.21, "electronic_permittivity": 10.3, "refractive_index_at_589_nm": 3.48, "refractive_index_at_589_nm_by_polarisation": {"across c": 3.4, "along c": 3.65}, "birefringence_at_long_wavelengths": 0.101, "birefringence_at_589_nm": 0.252, "abbe_number": null, "onset_of_direct_absorption_at_1_per_μm_eV": 1.03, "onset_above_band_gap_eV": 0.49, "onset_of_direct_absorption_at_10_per_μm_eV": 2.64, "direct_absorption_at_589_nm_per_μm": 3.2, "efficiency_of_an_ideal_solar_cell_0.5_μm_thick_by_direct_absorption_percent": 11.3}, "structure": {"cell": {"a": 4.002, "c": 13.28}, "sites": [["Ba", "2a", 0, 0, 0], ["Zn", "4d", 0, 0.5, 0.25], ["P", "4e", 0, 0, 0.3585]], "relaxed_in": "r²SCAN", "starting_structure": "a measured one from the Crystallography Open Database"}, "ground_state": {"method": "r²SCAN", "program": "dft", "energy_above_hull_meV_per_atom": 25, "magnetic_order": "none"}, "notes_on_the_results": {"notes": ["Every transition is moved up by 0.37 eV, which makes the least direct gap 1.00 eV, as in HSE06. The band gap in HSE06 is 0.54 eV, and without phonons nothing is absorbed between the two.", "The transition across r²SCAN's least direct gap, at Γ, is forbidden or nearly so: its Kane energy 2|p|²/m is under 0.01 eV. The first transition at that point whose mean Kane energy is 1 eV or more lies 0.21 eV higher.", "Some polarisation reaches 1 per μm at 1.02 eV, and at 1.78 eV all of them do, a spread of 0.76 eV. By axis, it is first reached at 1.02 eV across c and 1.78 eV along c.", "Up to 8 eV, the mean ε₂, smoothed, has peaks of 1.9 at 1.3 eV and 23 at 4.4 eV.", "Light of 589 nm lies above the direct gap, so the index there is the real part of a complex one, which we haven't tested and which can change fast with the wavelength. The mean index rises by 0.4840 from 656 to 486 nm, for an Abbe number of 5.1, which doesn't count, since the crystal absorbs at or near those wavelengths.", "Sunlight (AM1.5G) offers 65.3 mA/cm² above the band gap of 0.54 eV, of which a film 500 nm thick on a mirror, with no reflection at its front, absorbs 45.5. With only the radiative loss of a perfect absorber with that gap, a film's efficiency would be 11.3%. That counts only direct absorption. With so indirect a gap a real film also absorbs with a phonon's help, as silicon does, and could be far more efficient.", "The onsets share the error of HSE06's gap. In our tests on 27 semiconductors to which it gave under 1 eV, HSE06 missed the measured gap by 0.2 eV on average.", "The remaining notes are on the crystal's structure and ground state.", "The crystal lies 25 meV per atom above another structure of this formula, one built by analogy with a form of BaZn₂As₂, in space group Pnma.", "In r²SCAN, a gap as narrow as this crystal's is often half the real one, or less."]}, "run_times": {"this_property": ["HSE06 single point with band energies, 2 runs (5 atoms, 147 k-points): 3.7 min (bands at 4 k-points) and 3.9 min (bands at 3 k-points) on 16 vCPUs (AMD EPYC).", "r²SCAN single point with independent-particle optics, 2 runs (5 atoms, 400 k-points): 4 s (1 k-point for the optics, 13 empty bands) and 72 s (26 empty bands) on 4 vCPUs (AMD EPYC).", "Together these used 2.1 vCPU-hours."]}}